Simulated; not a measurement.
{"formula": "Cu3PS4", "space_group": "Pmn2_1", "property": "a calculation that gave no result", "of": "the paramagnet's gap, local moments and mass enhancement, from its d electrons' repulsion", "method": {"name": "DFT+DMFT, starting from the crystal as relaxed in r²SCAN", "program": "Quantum ESPRESSO 7.5", "settings": {"double_counting": "fixed", "bands": "pbesol", "kelvin": 600, "anion_u": true}, "in_general": "Dynamical mean-field theory solves open d shells' density–density repulsion by quantum Monte Carlo, without magnetic order, spin–orbit coupling or correlations between atoms. It starts from DFT, with a fixed U lowering anions' p levels. U is from linear response (±0.5 eV), and J 70% of the atom's. Gaps are mostly within 1 eV of measurement (Fe₂O₃'s is nearly doubled), γ within about threefold. Some Mott insulators stay metallic. This calculation starts from PBEsol's bands. In our tests its gaps on r²SCAN's and PBEsol's bands differed by up to about 0.8 eV, either way. On r²SCAN's its γ was lower in 9 of 10 metals, typically by 15%, and so further below measurement in 8. On r²SCAN's bands over a third of the high-spin oxides of Mn, Fe and Co didn't settle, and so got no values. On PBEsol's, the fluoride MnF₂'s gap is 2 to 4 eV too narrow. Quantum ESPRESSO gives the bands and U. TRIQS gives the orbitals and lattice sums, and w2dynamics the Monte Carlo, which TRIQS repeats. Our own scripts run the loop, fit the self-energy, and derive gaps, masses and γ."}, "notes": ["Its times may leave out other runs that it had begun."], "structure": {"cell": {"a": 7.22, "b": 6.291, "c": 6.038}, "sites": [["Cu", "2a", 0, 0.1514, 0], ["Cu", "4b", 0.2471, 0.3248, 0.4924], ["P", "2a", 0, 0.8256, 0.5027], ["S", "2a", 0, 0.1355, 0.6231], ["S", "2a", 0, 0.8213, 0.158], ["S", "4b", 0.2372, 0.668, 0.6183]], "relaxed_in": "r²SCAN", "starting_structure": "a measured one from the Crystallography Open Database"}, "notes_on_the_results": {"notes": ["In PBEsol without spin, the d shells of Cu1 and Cu2 have under 0.25 states in the nearest 1.5 eV of the filled bands or of the empty ones. That is this method's cut-off, so it finds no open shell to correlate."]}, "run_times": {"this_calculation": ["Quantum ESPRESSO, PBEsol ground state with its orbital projections (16 atoms): 30 s on 16 vCPUs (AMD EPYC)."]}}